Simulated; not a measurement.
{"subject": "Segregation of Mo in place of Si to the Σ11 (113)[1-10] symmetric tilt boundary of CoSi2 (fluorite)", "series": ["Guests in place of Si at the Σ11 (113)[1-10] symmetric tilt boundary of CoSi2 (fluorite), in which the guest changes", "Mo in place of Si at the grain boundaries of CoSi2 (fluorite), in which the boundary changes"], "method": "Plane-wave PAW r²SCAN, at a cutoff of 510 eV, with no spin–orbit coupling, zero-point energy or entropy. The periodic cell has 180 sites and one guest for every 0.94 nm² of the boundary, 8.4 Å from its images. Its size is fixed, and its second boundary, whose atoms are held, is 12.1 Å away. The learned potential PET-MAD proposed forms at the boundary from 106 starts. r²SCAN relaxed 10 of those forms, mostly the likeliest to be lowest. The perfect crystal, in a cell of 96 sites, was searched likewise. Throughout, the perfect crystal included, the guest replaces one Si atom. It may prefer another sort of site, which isn't compared here. A guest beside a vacancy wasn't tried, and a large one may lie lower there. Relaxations ran to 0.015 eV/Å, looser than the program's default, on 4 k-points with a Gaussian smearing of 0.25 eV. Each energy is a single point on 25 k-points, at a smearing of 0.15 eV, with a search for lower electronic states, extrapolated to no smearing. In those the program solves a few k-points and interpolates to the rest, which isn't its default, and the search's trials take a coarser mesh. The other cells' meshes are about as dense. The other methods are such single points on r²SCAN's lowest structures, scaled to their own volume of CoSi2: PBEsol (390 eV, lengths × 0.9993) and RPBE (390 eV, lengths × 1.0144). Neighbours are an element's atoms up to 1.25 times as far as its nearest. A Bader charge is left out where the program warned that the basins are ill-defined. A segregation energy is a form's energy less that of the guest's lowest form in the perfect crystal, so a negative one means that the boundary binds it. Whether the guest would dissolve or precipitate isn't tested.", "known_errors": "In our tests on 6 cases in conducting compounds, twice the area moved the lowest segregation energy by 0.03 eV on average (3% of the mean size, and at most 0.05 eV), and the change in the work of separation by 0.02 eV on average (2% of the mean size, and at most 0.03 eV). Harder searches on other potentials found a form over 0.05 eV lower, in the bulk or at the boundary, in 1 of 20 random cases, and on the faces in 1 of 20. The wider cells were of NiAl, RuAl and TiN, the searches were in those, ZrN and TaN, and neither had a silicide or an antisite. ", "lab_check": "Too few measurements could be compared to pass or fail our segregation energies in conducting compounds. Against the only one, a loosely measured free energy in NiAl, r²SCAN bound the guest too strongly, by 438% of the measured size.", "clean_boundary": {"method": "r²SCAN", "crystal": "fluorite", "sigma": 11, "disorientation_deg": 50.48, "energy_J_m2": 1.024, "excess_volume_A": 0.06, "work_of_separation_J_m2": 3.26, "roomiest_hole_radius_A": 2.29, "roomiest_hole_radius_in_the_bulk_A": 2.3, "repeat_in_coincidence_cells": 2, "found_by": "A search of 2,272 trials on interatomic potentials, ranked by the learned PET-MAD, varied the grains' slide, the boundary's number of atoms and its repeat, at the crystal's composition. r²SCAN relaxed the lowest candidates, and this is the lowest of those that ended soundly, or the simplest that ties with it."}, "in_the_perfect_crystal": [{"form": "in place of Si", "r²SCAN": {"site_without_the_guest": {"neighbours": "4 Co at a mean 2.30 Å and 6 Si at a mean 2.66 Å", "Voronoi_volume_A3": 13.5}, "guest_to_neighbours_A": {"Co": [2.32, 2.32, 2.32, 2.32], "Si": [2.69, 2.69, 2.69, 2.69, 2.69, 2.69]}, "guest_Voronoi_volume_A3": 13.9, "largest_move_of_the_host_A": 0.04, "guest_Bader_charge_e": 0.8}}], "at_the_boundary": [{"form": "in place of Si, 2.3 Å from the plane", "such_places_per_nm2": 2.13, "r²SCAN": {"site_without_the_guest": {"neighbours": "4 Co at a mean 2.37 Å and 6 Si at a mean 2.66 Å", "Voronoi_volume_A3": 13.8}, "guest_to_neighbours_A": {"Co": [2.32, 2.35, 2.37, 2.54], "Si": [2.57, 2.64, 2.66, 2.75, 2.75, 2.77]}, "guest_Voronoi_volume_A3": 14.3, "largest_move_of_the_host_A": 0.08, "guest_Bader_charge_e": 0.76, "segregation_energy_eV": -0.27}}, {"form": "in place of Si, 2.3 Å from the plane", "such_places_per_nm2": 2.13, "r²SCAN": {"site_without_the_guest": {"neighbours": "4 Co at a mean 2.38 Å and 6 Si at a mean 2.66 Å", "Voronoi_volume_A3": 13.8}, "guest_to_neighbours_A": {"Co": [2.33, 2.34, 2.35, 2.6], "Si": [2.57, 2.62, 2.63, 2.75, 2.76, 2.77]}, "guest_Voronoi_volume_A3": 14.2, "largest_move_of_the_host_A": 0.07, "guest_Bader_charge_e": 0.75, "segregation_energy_eV": -0.24}}, {"form": "in place of Si, 1.4 Å from the plane", "such_places_per_nm2": 2.13, "r²SCAN": {"site_without_the_guest": {"neighbours": "4 Co at a mean 2.41 Å and 6 Si at a mean 2.69 Å", "Voronoi_volume_A3": 14.2}, "guest_to_neighbours_A": {"Co": [2.32, 2.43, 2.45, 2.49], "Si": [2.57, 2.62, 2.66, 2.69, 2.79, 2.94]}, "guest_Voronoi_volume_A3": 14.6, "largest_move_of_the_host_A": 0.07, "segregation_energy_eV": 0.16}}, {"form": "off its site, 2.7 Å from the plane, with one Si site (the tightest) left empty 1.8 Å away", "such_places_per_nm2": 2.13, "r²SCAN": {"site_without_the_guest": {"neighbours": "4 Co at a mean 2.34 Å and 6 Si at a mean 2.54 Å", "Voronoi_volume_A3": 12.1}, "guest_off_that_site_A": 1.77, "guest_to_neighbours_A": {"Si": [2.43, 2.44, 2.45, 2.47, 2.52, 2.54, 2.57], "Co": [2.61, 2.65, 2.66, 2.72, 2.83, 3.0]}, "guest_Voronoi_volume_A3": 12.4, "largest_move_of_the_host_A": 0.27, "guest_Bader_charge_e": 0.29, "segregation_energy_eV": 0.22}}, {"form": "off its site, 1.1 Å from the plane, with one Si site left empty 2.3 Å away", "such_places_per_nm2": 2.13, "r²SCAN": {"site_without_the_guest": {"neighbours": "3 Co at a mean 2.32 Å and 6 Si at a mean 2.57 Å", "Voronoi_volume_A3": 13.5}, "guest_off_that_site_A": 2.29, "guest_to_neighbours_A": {"Si": [2.4, 2.46, 2.47, 2.48, 2.48, 2.54, 2.88], "Co": [2.78, 2.79, 2.8, 2.82, 2.83]}, "guest_Voronoi_volume_A3": 13.4, "largest_move_of_the_host_A": 0.45, "guest_Bader_charge_e": 0.18, "segregation_energy_eV": 0.29}}, {"form": "off its site, 1.0 Å from the plane, with one Si site left empty 2.4 Å away", "such_places_per_nm2": 2.13, "r²SCAN": {"site_without_the_guest": {"neighbours": "3 Co at a mean 2.28 Å and 4 Si at a mean 2.46 Å", "Voronoi_volume_A3": 13.2}, "guest_off_that_site_A": 2.38, "guest_to_neighbours_A": {"Si": [2.37, 2.42, 2.44, 2.47, 2.48, 2.53, 2.76], "Co": [2.72, 2.73, 2.76, 2.88, 2.93]}, "guest_Voronoi_volume_A3": 13.3, "largest_move_of_the_host_A": 0.36, "guest_Bader_charge_e": 0.19, "segregation_energy_eV": 0.29}}, {"form": "off its site, 1.0 Å from the plane, with one Si site (the roomiest) left empty 2.0 Å away", "such_places_per_nm2": 2.13, "r²SCAN": {"site_without_the_guest": {"neighbours": "4 Co at a mean 2.33 Å and 6 Si at a mean 2.74 Å", "Voronoi_volume_A3": 14.8}, "guest_off_that_site_A": 1.97, "guest_to_neighbours_A": {"Si": [2.42, 2.48, 2.5, 2.51, 2.53, 2.58, 2.87], "Co": [2.44, 2.71, 2.74, 2.76, 2.98, 2.98]}, "guest_Voronoi_volume_A3": 13.5, "largest_move_of_the_host_A": 0.4, "guest_Bader_charge_e": 0.39, "segregation_energy_eV": 0.64}}], "lowest_form": {"segregation_energy_eV": {"r²SCAN": -0.27, "PBEsol": -0.24, "RPBE": -0.22}, "agreement": "The methods agree on the sign. In r²SCAN, PBEsol and RPBE the boundary binds the guest. They span 0.05 eV, or 19% of the largest."}, "cohesion": {"method": "The cell is parted at the weakest cut that was found for the clean boundary (others may be as weak) by 13 Å of vacuum, with a dipole correction, and relaxed. The change in the work of separation is the guest's energy on the faces less that in its lowest form at the boundary (Rice and Wang's measure), so a positive one strengthens it and a negative one embrittles it. This is ideal brittle parting, with no plasticity, and it matters only as far as the guest gathers there. r²SCAN relaxed 4 of the potential's forms on the faces.", "lab_check": "Too few measurements could be compared to pass or fail our changes to cohesion in conducting compounds. r²SCAN had the right sign for 0 of 2 guests that mechanical tests find to strengthen NiAl's boundaries, or for 2 of 2 with the guest left where the cut finds it. No other compound was checked.", "doubts": ["Some of these results are doubtful; see the notes after them."], "with_the_guest_in_its_lowest_form_on_or_just_under_either_face": {"form": "2.4 Å beneath the outermost plane of a face that ends in Co and Si, with one Si site left empty 2.1 Å away", "r²SCAN": {"site_without_the_guest": {"neighbours": "2 Co at a mean 2.26 Å and 4 Si at a mean 2.63 Å"}, "guest_off_that_site_A": 2.13, "guest_to_neighbours_A": {"Si": [2.42, 2.43, 2.45, 2.49, 2.54, 2.56, 2.57], "Co": [2.62, 2.65, 2.69, 2.71, 2.82]}, "guest_Voronoi_volume_A3": 13.6, "largest_move_of_the_host_A": 0.38, "guest_Bader_charge_e": 0.35, "change_in_work_function_eV": -0.02, "segregation_energy_eV": -0.76}, "change_in_work_of_separation_eV_per_guest": {"r²SCAN": -0.49, "PBEsol": -0.62, "RPBE": -0.53}, "at_this_coverage": {"r²SCAN": {"J_m2": -0.08, "percent_of_the_clean_work": -2.6}}, "agreement": "The methods agree on the sign. In r²SCAN, PBEsol and RPBE it lowers the work of separation of the boundary. They span 0.13 eV, or 21% of the largest."}, "with_the_guest_left_where_that_cut_finds_it": {"form": "in place of Si, 2.0 Å beneath the outermost plane of a face that ends in Co and Si, though open to the vacuum", "r²SCAN": {"site_without_the_guest": {"neighbours": "3 Co at a mean 2.29 Å and 5 Si at a mean 2.69 Å"}, "guest_to_neighbours_A": {"Co": [2.36, 2.39, 2.41], "Si": [2.6, 2.61, 2.77, 2.8, 2.86]}, "largest_move_of_the_host_A": 0.19, "guest_Bader_charge_e": 0.71, "change_in_work_function_eV": -0.03, "segregation_energy_eV": 0.27}, "change_in_work_of_separation_eV_per_guest": {"r²SCAN": 0.54, "PBEsol": 0.55, "RPBE": 0.58}, "at_this_coverage": {"r²SCAN": {"J_m2": 0.09, "percent_of_the_clean_work": 2.8}}, "agreement": "The methods agree on the sign. In r²SCAN, PBEsol and RPBE it raises the work of this parting, which isn't the easiest. They span 0.04 eV, or 7% of the largest."}, "notes_on_the_results": {"doubts": ["In r²SCAN, on the faces, the cell without the guest is magnetic, which may be an artefact.", "So its faces are metastable, and the value of a guest that disturbs them is unsure by up to about 0.6 eV."]}}, "structure": {"about": "The lowest form at the boundary, relaxed in r²SCAN, in Å, from the guest outwards. The boundary is normal to z.", "cell": [[9.397, 6.233, 0.0], [-5.638, 6.233, 0.0], [0.0, 0.0, 24.167]], "atoms": "Mo 0.00 0.00 0.00; Co 1.88 0.59 1.23; Co -1.89 0.58 1.27; Co 0.00 -2.37 -0.18; Co -0.05 1.12 -2.28; Si -0.10 -1.27 -2.23; Si -1.92 1.64 -0.76; Si 1.94 1.59 -0.88; Si 1.88 -1.71 1.06; Si -1.88 -1.70 1.07; Si 0.00 1.14 2.52; Si -0.01 3.21 -1.06; Si 1.90 -2.97 -1.11; Si -1.90 -3.04 -1.07; Si 3.78 0.00 0.10; Si -3.78 0.00 0.10; Si 1.89 2.83 1.86; Si -1.89 2.84 1.85; Si 1.89 -0.52 3.35; Si -1.90 -0.54 3.36; Si 0.00 -3.44 1.85; Co -1.88 -0.46 -3.55; Co 1.88 3.91 -0.18; Co -3.75 -2.28 -0.16; Co 3.77 -2.27 -0.16; Si -3.65 -1.22 -2.18; Si 1.89 1.70 -3.71; Co -3.71 1.17 -2.30; Co 0.00 0.03 4.54; Co 1.86 -2.82 3.04; Co 0.00 3.39 3.05; Co -1.87 -2.84 3.04; Si 3.88 -1.21 -2.17; Si 0.07 0.14 -4.63; Co 3.84 1.18 -2.30; Si -1.91 1.83 -3.81; Si 0.02 4.52 1.08; Si 3.76 1.14 2.52; Si -3.77 1.14 2.52; Si 0.00 3.32 -3.33; Si 1.88 -2.76 -3.34; Si 0.00 -4.69 -0.83; Si -1.88 -2.91 -3.34; Si -0.01 -2.27 4.24; Co -0.03 -2.18 -4.30; Si 3.78 3.30 -1.12; Si -3.76 -3.41 1.84; Si -0.01 2.29 5.05; Si 1.75 4.99 -2.18; Co -5.65 0.56 1.26; Co 5.65 0.57 1.27; Si 0.00 -4.55 -3.70; Co 3.77 0.04 4.52; Co -3.77 0.05 4.53; Si 5.62 1.62 -0.73; Si 3.68 0.15 -4.62; Co 3.77 3.39 3.05; Co -1.95 -5.12 -2.25; Si -5.65 -1.72 1.07; Si -1.88 -5.11 2.55; Si -3.84 0.16 -4.62; Si 1.87 -1.57 -5.56; Si -1.89 0.60 5.74; Si 1.89 0.60 5.75; Co -3.73 -2.13 -4.30; Si 3.76 -2.26 4.22; Si -3.75 -2.26 4.23; Si 1.88 3.96 4.23; Co 3.78 -2.13 -4.30; Si 3.77 3.48 -3.35; Co 1.88 0.72 -5.80; Co -1.89 0.71 -5.80; Si -1.88 -1.61 -5.63; Co 1.85 4.05 -4.29; Si 1.88 6.21 0.08; Si -5.64 -0.54 3.34; Si 5.64 -0.54 3.35; Si 0.00 -1.10 6.53; Co 5.64 -0.46 -3.52; Si -1.89 -3.95 5.04; Si -3.75 2.29 5.04; Si 3.77 2.29 5.05; Si 5.62 1.83 -3.81; Si -0.01 -3.28 -6.35; Co 0.00 -3.39 6.30; Co 1.88 2.83 6.30; Co -1.88 2.85 6.30; Si -0.01 1.27 -7.05; Si 1.87 2.96 -6.34; Si -1.88 2.96 -6.35; Si 0.00 4.62 -5.62; Si 3.75 -1.07 6.47; Si -3.77 -1.07 6.47; Si -1.80 -6.10 -4.60; Co -1.88 -6.21 4.56; Co -1.91 -0.55 7.79; Co 1.90 -0.50 7.80; Si -3.76 -3.28 -6.35; Si 5.64 0.60 5.75; Si -5.65 -1.57 -5.56; Si -5.64 0.60 5.75; Co -3.76 -3.39 6.30; Si -3.76 1.28 -7.05; Si 3.77 1.27 -7.04; Si 1.87 -0.40 -7.86; Si -1.88 -0.41 -7.87; Co 5.64 0.71 -5.79; Co -5.65 0.72 -5.80; Si -1.81 -2.83 7.47; Si 1.80 -2.81 7.49; Si 0.07 3.40 7.47; Co 1.88 -2.70 -7.54; Co -1.88 -2.72 -7.58; Co 0.00 3.51 -7.57; Si 1.88 5.12 6.53; Si -1.86 1.73 8.28; Si -0.01 0.07 8.74; Si 1.86 1.87 8.40; Si -1.89 -4.96 -7.05; Si 0.00 -2.14 -8.75; Si 3.68 3.42 7.49; Co 0.00 0.17 -9.05; Co 3.75 3.53 -7.53; Si -0.01 -4.36 8.40; Si 3.75 0.23 8.74; Si -3.76 0.23 8.74; Co 3.75 -2.23 8.56; Co -3.76 -2.23 8.56; Co 5.61 -0.55 7.79; Co -5.62 -0.50 7.80; Si -5.65 -0.40 -7.86; Si 5.64 -0.41 -7.87; Si 3.75 -2.13 -8.74; Si -3.77 -2.13 -8.74; Co 3.76 0.17 -9.04; Co -3.77 0.17 -9.04; Si 1.88 4.09 -8.75; Si 0.00 2.42 -9.58; Co -0.07 2.37 9.80; Si 5.66 1.73 8.28; Si 2.00 -1.43 9.91; Si -2.01 -1.46 9.91; Si 1.88 0.74 -10.24; Si -1.88 0.73 -10.25; Si -1.88 -3.82 -9.58; Si 3.75 2.43 -9.55; Si -3.77 2.43 -9.55; Co -1.95 -3.86 9.80; Co -3.70 2.43 9.85; Co 3.82 2.43 9.85; Si -1.89 -6.16 8.74; Si -0.02 0.26 10.97; Si -0.13 4.77 9.91; Co -1.88 -6.07 -9.05; Si 0.01 -0.97 -11.02; Co 0.00 -3.25 -10.85; Co -1.88 2.99 -10.81; Co 1.88 2.98 -10.84; Si -5.51 -1.43 9.91; Si 1.87 1.98 11.25; Si -3.75 0.33 11.01; Si 3.77 0.33 11.01; Si 3.74 -0.97 -11.01; Si -1.87 1.93 11.36; Si -3.77 -0.97 -11.01; Si -5.64 0.74 -10.24; Si 5.63 0.73 -10.25; Co -3.77 -3.25 -10.81; Si -0.01 -4.25 11.25; Co 1.88 -0.35 11.90; Co -1.89 -0.41 11.93; Si 1.89 5.26 -11.02; Si 1.88 -2.66 -12.01; Si -1.88 -2.69 -12.01; Si 0.00 3.54 -12.01; Si -1.90 -5.97 10.97; Si 5.64 1.93 11.36; Si 3.75 3.57 -12.01; Co -5.63 -0.35 11.90; Co 5.63 -0.41 11.93"}, "run_times": ["relaxations with the learned potential PET-MAD, which propose the guest's sites, 3 runs (96 to 180 atoms): 63 to 762 s each on 16 vCPUs (AMD EPYC).", "r²SCAN relaxation, 15 runs (96 to 180 atoms): 70 to 1,130 s each on 8 vCPUs (AMD EPYC, Intel Xeon).", "r²SCAN single point, with a search for lower electronic states, in the DFT code, 2 runs (96 atoms): 477 to 517 s each on 8 vCPUs (AMD EPYC).", "PBEsol stresses of the perfect crystal, for its lattice, in the DFT code (3 atoms): 6 s on 16 vCPUs (AMD EPYC).", "PBEsol single point, with a search for lower electronic states, in the DFT code, 2 runs (96 atoms): 156 to 176 s each on 8 vCPUs (AMD EPYC).", "RPBE stresses of the perfect crystal, for its lattice, in the DFT code (3 atoms): 6 s on 16 vCPUs (AMD EPYC).", "RPBE single point, with a search for lower electronic states, in the DFT code, 2 runs (96 atoms): 163 to 234 s each on 8 vCPUs (AMD EPYC).", "r²SCAN single point, with a search for lower electronic states, in the DFT code, 11 runs (180 atoms): 58 to 114 s each on one H200.", "r²SCAN single point, with a search for lower electronic states, in the DFT code (180 atoms): 57 s on one H100.", "PBEsol single point, with a search for lower electronic states, in the DFT code, 4 runs (180 atoms): 21 to 43 s each on one H200.", "RPBE single point, with a search for lower electronic states, in the DFT code, 3 runs (180 atoms): 23 to 39 s each on one H200.", "r²SCAN relaxation (180 atoms): 28 s on one H100.", "r²SCAN relaxation, 5 runs (180 atoms): 724 to 3,119 s each on 16 vCPUs (AMD EPYC, Intel Xeon).", "r²SCAN relaxation, 3 runs (180 atoms): 16 to 41 s each on one H200.", "r²SCAN single point, with a search for lower electronic states, in the DFT code, 2 runs (180 atoms): 1,420 to 3,739 s each on 32 vCPUs (Intel Xeon).", "PBEsol single point, with a search for lower electronic states, in the DFT code (180 atoms): 43 s on one H100.", "RPBE single point, with a search for lower electronic states, in the DFT code, 2 runs (180 atoms): 41 to 49 s each on one H100."]}